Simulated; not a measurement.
{"formula": "MgGaAlF6", "space_group": "P312", "property": "elastic stiffness", "method": {"name": "r²SCAN, from the stresses under strains of about 1% with the atoms relaxed, at 0 K", "program": "dft", "known_error": "In our tests of r²SCAN on semiconductors and insulators without moments, the bulk modulus was typically 6% from the measured one (167 crystals), and the shear modulus 4%, mostly too high (57)."}, "notes": ["The constants are the independent ones, in Voigt's notation, with x along a and y in the plane of a and b.", "The first three moduli are a polycrystal's, as Hill's means of Reuss's and Voigt's bounds, and they give the sound speeds and the Debye temperature. The hydrostatic bulk modulus is a single crystal's, in the limit of zero pressure. The minimum conductivity is Cahill's estimate of what vibrations alone would carry in the same solid fully disordered, at high temperature, and isn't the crystal's.", "An elastically stable crystal can still have unstable vibrations.", "The remaining notes are on the crystal's structure and ground state.", "The gap of a halide in r²SCAN is typically 25 to 35% too narrow, by our tests."], "values": {"bulk_modulus_GPa": 45.3, "shear_modulus_GPa": 16.7, "young_modulus_GPa": 44.6, "poisson_ratio": 0.34, "elastically_stable": true, "elastic_constants_GPa": {"C11": 100, "C12": 49.9, "C13": 26.5, "C33": 45.8, "C44": 10.4, "C15": 3.6}, "density_g_per_cm3": 3.08, "hydrostatic_bulk_modulus_GPa": 40.3, "bulk_modulus_bounds_GPa": [40.3, 50.2], "shear_modulus_bounds_GPa": [14.7, 18.7], "universal_anisotropy_index": 1.6, "bulk_over_shear_modulus": 2.71, "young_moduli_along_x_y_z_GPa": [68.2, 68.2, 36.4], "linear_compressibilities_along_x_y_z_per_TPa": [3.53, 3.53, 17.7], "longitudinal_sound_speed_km_per_s": 4.69, "transverse_sound_speed_km_per_s": 2.33, "mean_sound_speed_km_per_s": 2.62, "debye_temperature_K": 322, "minimum_lattice_thermal_conductivity_W_per_m_K": 0.89}, "structure": {"cell": {"a": 5.104, "c": 5.622}, "sites": [["Mg", "1a", 0, 0, 0], ["Ga", "1d", "1/3", "2/3", 0.5], ["Al", "1e", "2/3", "1/3", 0], ["F", "6l", 0.3584, 0.0553, 0.8185]], "relaxed_in": "r²SCAN", "starting_structure": "a calculated one from the Alexandria database"}, "ground_state": {"method": "r²SCAN", "program": "dft", "energy_above_hull_meV_per_atom": 123, "magnetic_order": "none"}, "run_times": {"this_property": ["r²SCAN relaxation in a fixed cell for the elastic constants, 4 runs (9 atoms, 180 k-points, 5 steps): 12 to 13 s each on 16 vCPUs (AMD EPYC), summing to 50 s.", "r²SCAN relaxation in a fixed cell for the elastic constants (9 atoms, 180 k-points, 1 step): 9 s on 4 vCPUs (AMD EPYC).", "Together these used 14 vCPU-minutes."]}}